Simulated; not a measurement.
{"formula": "SrCl2", "space_group": "Fm-3m", "property": "Bader charges", "method": {"name": "r²SCAN+rVV10, with Bader's analysis of the density", "program": "our DFT code", "known_error": "In our tests on over 100 crystals, our DFT code's and VASP's mean charges of an element differed by 0.01 e in the median, and by about 0.3 e at most, in perchlorates, where our DFT code's match a calculation with all the electrons."}, "notes": ["A Bader charge is not an oxidation state: in a salt it's usually smaller, and in an alloy it also counts how the atoms share the space.", "Our own script averages the atoms' charges, and gives any maximum of the density on a bond between two like atoms of a non-metal or metalloid to those atoms.", "The remaining notes are on the crystal's structure and ground state.", "A real form can lie above another if it is made at high pressure or temperature. DFT can also misrank two forms, as r²SCAN puts rutile above anatase, and hcp Co above bcc.", "The gap of a halide in r²SCAN+rVV10 is typically 25 to 35% too narrow, by our tests."], "caution": "The crystal's structure or ground state is in some doubt; see the notes after the results.", "values": {"mean_charges_e": {"Sr": 1.65, "Cl": -0.83}, "mean_basin_volumes_Å3": {"Sr": 18.6, "Cl": 31.7}}, "structure": {"cell": {"a": 6.951}, "sites": [["Sr", "4a", 0, 0, 0], ["Cl", "8c", 0.25, 0.25, 0.25]], "relaxed_in": "r²SCAN+rVV10", "starting_structure": "a measured one from the Crystallography Open Database"}, "ground_state": {"method": "r²SCAN+rVV10", "program": "our DFT code", "energy_above_hull_meV_per_atom": 9, "magnetic_order": "none"}, "notes_on_the_results": {"notes": ["The basins leave out 2% of the cell, where the density is under 0.001 electrons per bohr³.", "The remaining notes are on the crystal's structure and ground state.", "The crystal lies 9 meV per atom above another structure of this formula, one built by analogy with a form of EuCl₂, in space group Pnma."]}, "run_times": {"this_property": ["Our DFT code, r²SCAN+rVV10 single point with Bader charges (3 atoms, 432 k-points): 7 s on 4 vCPUs (AMD EPYC)."]}}